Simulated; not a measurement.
{"film": "amorphous SiOCN with 11% H", "guest": "Tl", "charge": "+1", "method": "Plane-wave PAW DFT in our DFT code, at Γ, in fixed periodic cells with one added atom of the guest. Many starts were proposed by a learned potential, and r²SCAN found every structure here, with a cutoff of 330 eV, coarse grids and a held total spin. Energies are single points at those structures, with a free spin and the program's search for lower electronic states, in r²SCAN, r²SCAN+rVV10 and PBEsol at 570 eV, and in HSE06 and DD-PBE0 at 510 eV. (The cutoffs are smooth, and the program's warnings quote their upper ends, 10% higher.) Another method may prefer another site, spin or path than r²SCAN's. DD-PBE0 is PBE0 with 1/ε∞ of exact exchange, here 0.36. A full shell with a wide gap was tested for a magnetic state only in r²SCAN. There is no spin–orbit coupling, and no thermal or zero-point term. A cell's highest filled and lowest empty Kohn–Sham levels are given where they lie at the guest, shifted for its images, which can put them outside the gap.", "cells": "The film is modelled by 5 periodic cells, with no surface, which were chosen from 12 for a low energy and a wide gap. Each was built from chosen groups, with no dangling bond, by Wooten, Winer and Weaire's bond switching on our own rough springs, at a chosen 2.25 g/cm³, so its chemistry is assumed, and a deposited film has more defects. The learned potential PET-MAD-S 1.6 then relaxed each, with or without a brief anneal, and kept whichever of 40 or more local disturbances lowered it, and r²SCAN+rVV10 relaxed it to zero stress. This record uses 3 of them.", "check_against_measurements": "This film and charge haven't been checked. In the method's main check, which it missed, singly charged ions' barriers in SiO₂ and As₂Se₃ were about a quarter too low. Six looser comparisons were from 56% too low to 31% too high, and four disputed or doubtful measurements were missed by factors of 2 to 9.", "known_errors": "Cells' barriers scatter by a median 21% of their mean. A missed chain leaves a barrier too high, and a missed site too low. Searched twice as hard from another seed, 11 barriers under 2.8 eV moved by a mean of 7% (37% at worst). Higher ones are usually too high: 11 moved by a mean of 12% (39% at worst), mostly downwards. The RPA, at r²SCAN's structures, differed from 113 full shells' barriers by a mean of 4%, and VASP's r²SCAN from 14 barriers by 1%. In cells four times as large, 9 barriers at charge +1 moved by a mean of 1.4%, and 3 other saddles weren't found again. Real films have rarer and deeper traps, and other defects, than a few small cells do.", "film_alone": {"atoms_in_a_cell": {"Si": 40, "O": 40, "N": 18, "C": 10, "H": 14}, "density_g_per_cm3": 2.35, "r²SCAN_permittivity_at_Γ_as_a_median_of_three_cells": {"static": 4.79, "optical": 2.75}, "gap_at_Γ_eV": {"r²SCAN": 4.75, "r²SCAN+rVV10": 4.66, "PBEsol": 4.15, "HSE06": 5.63, "DD-PBE0": 7.36}}, "definitions": "A cell's barrier is the highest top on the lowest chain of hops found that takes the guest from its lowest site to a site at least 10 Å away, and counts from the lowest site. The search, in r²SCAN, pulled the guest from the low sites in many directions, ran elastic bands between some of them, converged the saddles that mattered, and relaxed to both sides of each. The other methods were run only at the first site and r²SCAN's one or two highest tops, so they can miss their own highest. It's that atom's own barrier, with no field and no other defect. The charge is the whole cell's, and the barrier has no correction for its images. The film's strain energy is that of its atoms as they stand, with the guest taken away, over the untouched film. Its lasting change compares the last site with the first, each emptied and relaxed. Two of the film's atoms count as bonded up to 0.33 Å over their covalent radii's sum, unless both are Si, Ge, B or P and they share two or more N, O or C neighbours. A bond is listed as broken or made only if their distance also changes by over 0.5 Å, and a metal's contacts with metals, Si or Ge aren't listed.", "this_charge's_mean_energy_over_the_stablest_at_mid-gap_eV": {"r²SCAN": 0.0, "HSE06": 0.0}, "mean_barrier_eV": {"r²SCAN": 1.17, "r²SCAN+rVV10": 1.17, "PBEsol": 0.96, "HSE06": 1.15, "DD-PBE0": 1.13}, "methods_spread_percent_of_r²SCAN's": 18, "methods_agree_on_the_cells'_order": true, "rates": {"about": "log₁₀ of the rate a second of such a move, from each method's mean barrier, with an assumed prefactor of 10¹³ a second, no field, and the film and the charge unchanged. An error of 0.2 eV is 1.5 powers of ten at 400 °C.", "100 °C": {"r²SCAN": -2.8, "r²SCAN+rVV10": -2.8, "PBEsol": 0.0, "HSE06": -2.5, "DD-PBE0": -2.3, "r²SCAN's_slowest_and_fastest_cells": [-11.4, 7.1]}, "400 °C": {"r²SCAN": 4.2, "r²SCAN+rVV10": 4.2, "PBEsol": 5.8, "HSE06": 4.4, "DD-PBE0": 4.5, "r²SCAN's_slowest_and_fastest_cells": [-0.5, 9.7]}}, "by_cell": {"cell 1": {"search": "99 pulls and 2 bands met 18 sites and 8 converged saddles, in 2,408 force calls, until nothing was left to try.", "barrier_eV": {"r²SCAN": 0.44, "r²SCAN+rVV10": 0.47, "PBEsol": 0.36, "HSE06": 0.37, "DD-PBE0": 0.4}, "r²SCAN": {"lowest_site": {"film's_bonds_changed": "none", "neighbours_Å": "none (the nearest is O at 2.76)", "guest's_Bader_charge_e": 0.86, "cell's_moment_μB": 0, "film's_strain_energy_eV": 0.22, "atoms_within_3.6_Å_of_the_guest_xyz": "O -0.05 2.76 0.15; O -0.08 1.32 2.47; O -2.13 1.70 -0.75; H -1.19 -2.48 0.78; O 2.74 0.60 -0.83; O 1.17 -0.04 -2.83; H -2.55 -1.41 1.24; C -1.96 -2.29 1.54; Si 2.31 1.00 -2.37; Si -1.45 3.17 -0.58"}, "highest_top": {"distance_from_the_lowest_site_Å": 5.5, "film's_bonds_changed_since_then": "none", "neighbours_Å": "O 2.62", "guest's_Bader_charge_e": 0.84, "cell's_moment_μB": 0, "lowest_empty_level": {"over_the_film's_valence_edge_eV": 2.93, "share_on_the_guest": 0.63}, "film's_strain_energy_eV": 0.26, "atoms_within_3.6_Å_of_the_guest_xyz": "O 0.76 -1.44 2.06; H -0.94 1.00 -2.24; O 0.91 -2.81 -0.11; N 0.32 3.01 0.04; H 1.16 2.97 -0.54; C -1.70 1.78 -2.12; H -2.60 1.27 -1.75; Si 1.63 -2.68 1.33; Si -1.20 3.11 -0.84; O 0.03 -2.46 -2.45"}, "hops": [{"top_eV": 0.35, "neighbours_at_the_top_Å": "none (the nearest is O at 2.78)", "next_site_eV": 0.03, "neighbours_there_Å": "none (the nearest is O at 2.98)", "guest_moves_Å": 5.5, "film's_largest_move_Å": 0.1, "lesser_sites_passed": 1}, {"top_eV": 0.44, "neighbours_at_the_top_Å": "O 2.62", "next_site_eV": 0.22, "neighbours_there_Å": "none (the nearest is O at 2.89)", "guest_moves_Å": 4.9, "film's_largest_move_Å": 0.2}, {"top_eV": 0.32, "neighbours_at_the_top_Å": "O 2.60", "next_site_eV": 0.03, "neighbours_there_Å": "O 2.61", "guest_moves_Å": 5.7, "film's_largest_move_Å": 0.3, "lesser_sites_passed": 1}], "film's_bonds_changed_at_the_end": "none", "lasting_change_in_the_film_eV": 0.0}}, "cell 2": {"search": "221 pulls and 6 bands met 22 sites and 5 converged saddles, in 5,170 force calls, of which the last 3,599 gained little or nothing.", "barrier_eV": {"r²SCAN": 1.25, "r²SCAN+rVV10": 1.27, "PBEsol": 1.04, "HSE06": 1.2, "DD-PBE0": 1.18}, "r²SCAN": {"lowest_site": {"film's_bonds_changed": "none", "neighbours_Å": "none (the nearest is O at 2.81)", "guest's_Bader_charge_e": 0.84, "cell's_moment_μB": 0, "lowest_empty_level": {"over_the_film's_valence_edge_eV": 3.38, "share_on_the_guest": 0.53}, "film's_strain_energy_eV": 0.2, "atoms_within_3.6_Å_of_the_guest_xyz": "O 2.73 -0.64 -0.14; O 0.45 2.82 -0.74; N -0.75 -2.38 -1.58; O -1.99 2.19 -0.75; O -2.90 0.39 0.92; O -0.69 -0.25 -3.31; Si 0.91 -2.96 -1.61; O 1.74 -1.82 -2.44; H -1.77 -2.70 1.51; Si -0.93 3.01 -1.67; H -3.06 -1.73 0.73"}, "highest_top": {"distance_from_the_lowest_site_Å": 7.3, "film's_bonds_changed_since_then": "none", "neighbours_Å": "N 2.64, N 2.65", "guest's_Bader_charge_e": 0.74, "cell's_moment_μB": 0, "lowest_empty_level": {"over_the_film's_valence_edge_eV": 2.98, "share_on_the_guest": 0.48}, "film's_strain_energy_eV": 0.83, "atoms_within_3.6_Å_of_the_guest_xyz": "H 1.33 -1.19 -1.76; N 0.99 1.56 -1.89; N 0.07 0.78 2.53; H 0.17 2.13 -1.66; N -2.01 -1.93 0.12; H -2.44 -1.19 0.67; H 0.95 1.29 2.52; O -0.71 -1.81 2.30; H 1.11 -3.03 0.28; Si 0.29 -0.86 3.11; C 1.11 -2.01 -2.46; Si -1.15 -2.96 1.25; O 1.81 2.96 0.09; N -2.00 -1.24 -2.69"}, "hops": [{"top_eV": 0.6, "neighbours_at_the_top_Å": "N 2.72", "next_site_eV": 0.14, "neighbours_there_Å": "O 2.66", "guest_moves_Å": 5.8, "film's_largest_move_Å": 0.1, "lesser_sites_passed": 2}, {"top_eV": 1.25, "neighbours_at_the_top_Å": "N 2.64, N 2.65", "next_site_eV": 0.54, "neighbours_there_Å": "none (the nearest is H at 2.57)", "guest_moves_Å": 8.3, "film's_largest_move_Å": 0.4, "lesser_sites_passed": 1}], "film's_bonds_changed_at_the_end": "none", "lasting_change_in_the_film_eV": 0.0}}, "cell 3": {"search": "203 pulls and 3 bands met 32 sites and 6 converged saddles, in 5,893 force calls, of which the last 3,640 gained little or nothing.", "barrier_eV": {"r²SCAN": 1.81, "r²SCAN+rVV10": 1.76, "PBEsol": 1.48, "HSE06": 1.86, "DD-PBE0": 1.8}, "r²SCAN": {"lowest_site": {"film's_bonds_changed": "none", "neighbours_Å": "none (the nearest is O at 2.78)", "guest's_Bader_charge_e": 0.88, "cell's_moment_μB": 0, "lowest_empty_level": {"over_the_film's_valence_edge_eV": 3.17, "share_on_the_guest": 0.61}, "film's_strain_energy_eV": 0.22, "atoms_within_3.6_Å_of_the_guest_xyz": "O 2.38 -1.36 -0.45; O -0.61 0.34 -2.70; O 2.92 0.74 0.89; O 1.36 -2.44 1.66; Si 3.46 -0.12 -0.42; O -0.49 2.92 -1.91; O 0.03 -2.07 -2.90; Si 2.22 -2.80 0.33"}, "highest_top": {"distance_from_the_lowest_site_Å": 7.4, "film's_bonds_changed_since_then": "none", "neighbours_Å": "N 2.65, Si 3.03", "guest's_Bader_charge_e": 0.75, "cell's_moment_μB": 0, "lowest_empty_level": {"over_the_film's_valence_edge_eV": 3.27, "share_on_the_guest": 0.46}, "film's_strain_energy_eV": 0.78, "atoms_within_3.6_Å_of_the_guest_xyz": "H 0.59 -0.94 -2.16; N -2.60 -0.35 0.34; H 0.36 0.77 -2.59; O -0.95 1.22 2.28; C 1.08 -0.05 -2.55; H 0.40 -0.75 2.81; Si -2.29 0.43 1.82; N 2.92 0.47 0.19; O 2.11 -2.07 0.49; H -2.98 0.29 -0.36; Si 2.57 -0.75 1.41; Si 2.54 0.60 -1.59; C 1.44 -0.44 3.00; O -2.13 -2.36 -1.25; O 2.06 2.16 -1.69"}, "hops": [{"top_eV": 0.52, "neighbours_at_the_top_Å": "O 2.67", "next_site_eV": 0.26, "neighbours_there_Å": "N 2.64", "guest_moves_Å": 6.4, "film's_largest_move_Å": 0.8, "lesser_sites_passed": 1}, {"top_eV": 1.81, "neighbours_at_the_top_Å": "N 2.65, Si 3.03", "next_site_eV": 0.0, "neighbours_there_Å": "none (the nearest is O at 2.78)", "guest_moves_Å": 9.2, "film's_largest_move_Å": 0.8}], "film's_bonds_changed_at_the_end": "none", "lasting_change_in_the_film_eV": 0.0}}}, "run_times": ["further relaxations at one charge, in r²SCAN at the searches' cutoff, in our DFT code, 3 runs (123 atoms): 56 to 69 s each on one H100.", "a stretch of the search for hops, in r²SCAN at the searches' cutoff, in our DFT code, 3 runs (123 atoms): 273 to 653 s each on one H100.", "single points in r²SCAN, with the search for lower states, in our DFT code, 6 runs (122 to 123 atoms): 87 to 318 s each on 8 vCPUs (AMD EPYC 9755).", "single points in r²SCAN, then r²SCAN+rVV10, then PBEsol, with the search for lower states, in our DFT code, 7 runs (123 atoms): 73 to 123 s each on 8 vCPUs (AMD EPYC 9755).", "single points in HSE06, then DD-PBE0, with the search for lower states, in our DFT code, 7 runs (123 atoms): 16 to 29 s each on one H100.", "relaxations of the film with the guest taken out, in r²SCAN at the searches' cutoff, in our DFT code, 3 runs (122 atoms): 94 to 147 s each on 4 vCPUs (AMD EPYC 9755)."]}